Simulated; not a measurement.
{"formula": "RhNb3Te6", "space_group": "P6_322", "property": "relaxed structure and formation energy", "method": {"name": "r²SCAN", "program": "dft", "known_error": "On compounds other than oxides and halides in our tests, it missed measured formation enthalpies by 0.06 eV per atom and volumes by 1.6% on average. Its competing phases and elements may have used any of our builds. Put on one zero, their energies agreed within 0.13 meV per atom in nine of ten, but about one magnetic run in fifty ended in another state."}, "notes": ["A learned potential took the relaxation's first steps, and DFT finished it. No distortion of lower symmetry was looked for, except any that an order of spins or orbitals brings, so the crystal may be unstable against one.", "The values with spin–orbit coupling rest on a further run, with no atom moved. All the others leave it out.", "The hull is built from a list of measured and predicted phases of these elements, in the same method. Most of those were relaxed by a learned potential and then loosely by DFT, which in a few left the potential's cell as it was.", "In our tests the cohesive energies of 22 transition metals missed by 0.4 eV per atom on average, and a compound carries its elements' errors in proportion.", "The states at the Fermi level are averaged over about 0.1 eV.", "A label such as Nb1 counts that element's sites, in the structure's order.", "The formation energy is relative to fcc Rh, bcc Nb and trigonal Te.", "Our list of phases has no other structure of this formula, so none was compared."], "values": {"formation_energy_eV_per_atom": -0.494, "energy_above_hull_meV_per_atom": 53, "cohesive_energy_eV_per_atom": 4.33, "band_gap_eV": 0.0, "states_at_fermi_level_per_eV_per_atom": 0.68, "unenhanced_sommerfeld_coefficient_mJ_per_K2_per_mol_of_atoms": 1.61, "density_g_per_cm3": 7.81, "volume_Å3_per_atom": 24.41, "magnetic_order": "none", "formation_energy_with_spin_orbit_eV_per_atom": -0.486, "band_gap_with_spin_orbit_eV": 0.0, "states_at_fermi_level_with_spin_orbit_per_eV_per_atom": 0.69, "dimensions_of_bonding": 3, "is_polar": false, "nearest_neighbours_Å": {"Rh–Te": 2.7, "Nb–Te": 2.79}, "neighbours": {"Rh": "6 Te at 2.70 Å and 2 Nb at 3.32 Å [RhTe₆ octahedron]", "Nb1": "6 Te at 2.79 Å [NbTe₆ trigonal prism]", "Nb2": "6 Te (3 at 2.80 and 3 at 2.82 Å) and 1 Rh at 3.32 Å [NbTe₆ trigonal prism]", "Te": "1 Rh at 2.70 Å and 3 Nb (1 at 2.79, 1 at 2.80 and 1 at 2.82 Å)"}, "shortest_distances_of_other_pairs_Å": {"Nb–Nb": 3.75}, "lowest_mixture_of_other_formulas": [{"formula": "NbTe2", "space_group": "P6_3/mmc", "share_of_atoms": 0.75, "formation_energy_eV_per_atom": -0.546, "structure_is_by_analogy": true}, {"formula": "NbRhTe4", "space_group": "Pmn2_1", "share_of_atoms": 0.15, "formation_energy_eV_per_atom": -0.523, "structure_is_by_analogy": true}, {"formula": "NbRh3", "space_group": "P6_3/mmc", "share_of_atoms": 0.1, "formation_energy_eV_per_atom": -0.582, "structure_is_from": "the Materials Project"}], "energy_above_that_mixture_meV_per_atom": 53}, "structure": {"cell": {"a": 6.496, "c": 13.355}, "sites": [["Rh", "2c", "1/3", "2/3", 0.25], ["Nb", "2a", 0, 0, 0], ["Nb", "4f", "1/3", "2/3", 0.4986], ["Te", "12i", 0.0061, 0.334, 0.8664]], "relaxed_in": "r²SCAN", "before_relaxation": {"source": "a guess, made by putting other elements into a known structure and scaling its cell", "space_group": "P6_322", "cell": {"a": 6.47, "c": 13.485}, "sites": [["Rh", "2c", "1/3", "2/3", 0.25], ["Nb", "2a", 0, 0, 0], ["Nb", "4f", "1/3", "2/3", 0.5008], ["Te", "12i", 0.0051, 0.3334, 0.8677]]}}, "notes_on_the_results": {"notes": ["Through its 6 Te, Rh shares faces with 2 Nb, and corners with 12 Nb. Through its 6 Te, Nb1 shares edges with 6 Nb, and corners with 6 Rh. Through its 6 Te, Nb2 shares a face with 1 Rh, edges with 6 Nb, and corners with 3 Rh.", "The NbTe₂ in the mixture lies 8 meV per atom below a measured form, which is in space group C2/m (COD 2310357).", "No lower state came from starting with parallel or opposed spins."]}, "run_times": {"relaxation_and_ground_state": ["The learned potential PET-MAD, first guess at the structure, which DFT may not use (20 atoms): 16 s on 4 vCPUs (Intel Xeon).", "r²SCAN single point, 3 runs (20 atoms): from 29 s (32 k-points, spin-polarised) to 42 s (144 k-points, light settings) on 4 vCPUs (Intel Xeon), summing to 1.7 min.", "r²SCAN single point, 8 runs: from 23 s (20 atoms, 108 k-points, spin-polarised, light settings) to 1.9 min (40 atoms, 54 k-points, spin-polarised, light settings) on 16 vCPUs (Intel Xeon), summing to 7.6 min.", "r²SCAN relaxation (20 atoms, 108 k-points, 6 steps): 24 s on 16 vCPUs (Intel Xeon).", "r²SCAN single point with band energies (20 atoms, 108 k-points, bands at 60 k-points): 47 s on 16 vCPUs (Intel Xeon).", "r²SCAN single point with density of states (20 atoms, 75 k-points, 600-point k-mesh for the density of states): 35 s on 16 vCPUs (Intel Xeon).", "r²SCAN+SOC single point with density of states (20 atoms, 75 k-points, 600-point k-mesh for the density of states): 2.0 min on 16 vCPUs (Intel Xeon).", "Together these used 3.2 vCPU-hours."]}}